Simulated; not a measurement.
{"formula": "TlPu(CO3)2", "space_group": "C2/c", "property": "refractive index and optical absorption", "method": {"name": "r²SCAN by independent particles, moved to HSE06's gap, without excitons, local fields, phonons or spin–orbit coupling", "program": "dft", "known_error": "We have no test on magnets, and in our tests on 54 other crystals with direct gaps over 1.2 eV, it missed the refractive index measured below the gap by 3% on average."}, "notes": ["Spin–orbit coupling, which is left out, splits a partly filled f shell, and may change the gap and this spectrum markedly.", "The onsets share the error of HSE06's gap. We have no test on such magnets, and in our tests on four magnetic dioxides of actinides HSE06 missed the measured gap by 0.3 eV on average.", "The remaining notes are on the crystal's structure and ground state.", "A partly filled 5f shell has several states in r²SCAN, and a calculation can end in one that is up to 0.1 eV per atom above the lowest, with another gap and another ranking of the magnetic orders.", "r²SCAN puts the filled 5f levels of plutonium too high and the empty ones too low, so the real gap may be much wider than r²SCAN's, as it was by 1.5 to 2 eV in our tests of three dioxides.", "With spin–orbit coupling a gap in r²SCAN is usually too narrow, so it needn't be nearer the real one than the gap without.", "r²SCAN can choose the wrong magnetic order, or give one to a crystal that really has none."], "caution": "Some of these results are doubtful; see the notes after them.", "values": {"refractive_index_at_long_wavelengths": 1.76, "electronic_permittivity": 3.11, "refractive_index_at_589_nm": 1.79, "refractive_index_at_589_nm_by_polarisation": {"at 18° from c": 1.72, "along b": 1.8, "at 39° from a": 1.84}, "birefringence_at_long_wavelengths": 0.117, "birefringence_at_589_nm": 0.124, "abbe_number": 45, "onset_of_direct_absorption_at_1_per_μm_eV": 3.61, "onset_above_band_gap_eV": 0.01, "onset_of_direct_absorption_at_10_per_μm_eV": 5.63, "direct_absorption_at_589_nm_per_μm": 0, "efficiency_of_an_ideal_solar_cell_0.5_μm_thick_by_direct_absorption_percent": 0.5}, "structure": {"cell": {"a": 8.973, "b": 9.691, "c": 7.118, "beta": 111.29}, "sites": [["Tl", "4e", 0, 0.1129, 0.25], ["Pu", "4e", 0, 0.6086, 0.25], ["C", "8f", 0.2265, 0.3824, 0.256], ["O", "8f", 0.0867, 0.3814, 0.1113], ["O", "8f", 0.1732, 0.2137, 0.7253], ["O", "8f", 0.2435, 0.0161, 0.6196]], "relaxed_in": "r²SCAN", "starting_structure": "a calculated one from the Alexandria database"}, "ground_state": {"method": "r²SCAN", "program": "dft", "energy_above_hull_meV_per_atom": 0, "magnetic_order": "antiferromagnetic"}, "notes_on_the_results": {"notes": ["Every transition is moved up by 2.70 eV, which makes the least direct gap 3.61 eV, as in HSE06. That is also its band gap.", "The transition across r²SCAN's least direct gap is forbidden or nearly so: its Kane energy 2|p|²/m is under 0.01 eV. No transition at that point up to 3.0 eV higher has a mean Kane energy of 1 eV.", "Some polarisation reaches 1 per μm at 3.61 eV, but from 4.11 to 4.53 eV none does, and only at 4.99 eV do they all. The first polarisation lies at 42° from a and the last along b, 90° apart. In between, the strongest absorption falls back to 0.00 per μm, at 4.25 eV.", "Up to 11 eV, the mean ε₂, smoothed by 0.1 eV, has peaks of 0.57 at 5.6 eV, 0.64 at 6.6 eV, 0.96 at 7.2 eV and 5.3 at 9.9 eV.", "The shift exceeds the gap that it corrects, so the strength of the absorption near the edge is uncertain. Where that absorption is strong, the index is uncertain too, even at long wavelengths. In a magnet one shift for all transitions is crude, and those within an ion's own shell, which colour many such crystals, are missing. Local fields, which are strong in a molecule or a molecular ion, would lower the index most along its bonds, and can halve the birefringence, though they hardly changed a carbonate's. With Tl and Pu, spin–orbit coupling could lower the edge by anything from almost nothing to about 1.2 eV, and no value from this spectrum is corrected for that. If p, d or f levels of Tl and Pu form a band edge, spin–orbit coupling mixes them, which can brighten a weak or forbidden transition, though not one that parity forbids, and can shrink the spread between polarisations. r²SCAN misplaces the f levels of Pu, so the transitions from or to them are unreliable.", "A weaker band lies below the main absorption, and the onset at 1 per μm may be either's.", "The remaining notes are on the crystal's structure and ground state.", "The ground state's moments on plutonium are the spins alone, without the orbital moments that spin–orbit coupling brings. The real moments on plutonium, and their order, may be quite different, or they may vanish.", "The ground state's band edges weren't searched for again with spin–orbit coupling, so its gap with that may be too wide."]}, "run_times": {"this_property": ["HSE06 single point with band energies, 2 runs (40 atoms, 20 k-points, bands at 9 k-points, spin-polarised): 21 to 32 min each on 32 vCPUs (Intel Xeon).", "PBEsol+U single point, 2 runs (40 atoms, 6 k-points, spin-polarised): 40 to 65 s each on 4 vCPUs (Intel Xeon).", "PBEsol+U search for the lowest filling of the orbitals (40 atoms, 6 k-points, spin-polarised, light settings): 4.4 min on 4 vCPUs (Intel Xeon).", "r²SCAN single point with independent-particle optics, 2 runs (40 atoms, 72 k-points, spin-polarised): 76 s (1 k-point for the optics, 100 empty bands) and 39 min (170 empty bands, k·p interpolation between the k-points) on 16 vCPUs (Intel Xeon).", "Together these used 39 vCPU-hours."]}}